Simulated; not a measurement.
{"formula": "RbBaTaS4", "space_group": "Pnma", "property": "surface energy and band edges", "of": {"face": "(1 0 0)", "termination": "Rb, with 2 S at 0.44 Å, S at 0.54 Å, Ta at 1.25 Å and BaS at 3.25 Å beneath it as cut"}, "method": {"name": "r²SCAN+rVV10 on a slab, with HSE06 for the band edges that are marked so", "program": "dft", "known_error": "In our tests on ten faces, ionisation energies were on average 0.4 eV off in HSE06 and 0.8 in r²SCAN, and up to 1.1 and 1.7 too low (MgO), and seven faces' affinities 0.3 and 0.4 eV off on average, and up to 0.9 and 1.2; the surface energy is untested."}, "notes": ["The band edges are the crystal's own, and leave out the face's states in the gap.", "The cut isn't flat, but goes round some atoms.", "The cut breaks 18.3 Rb–S (3.60 to 3.97 Å) and 6.9 Ba–S (3.24 to 3.29 Å) bonds per nm², for the two new faces together.", "The slab is bare and stoichiometric. A learned potential (PET-OMat) chose its cut and starting positions, from which r²SCAN+rVV10 relaxed it, with its middle held. A reconstruction may have been missed.", "The values leave out spin–orbit coupling.", "The remaining notes are on the crystal's structure and ground state.", "The gap in r²SCAN+rVV10 is typically 20 to 30% too narrow, by our tests."], "structure": {"cell": {"a": 9.342, "b": 7.019, "c": 12.456}, "sites": [["Rb", "4c", 0.1358, 0.25, 0.0897], ["Ba", "4c", 0.4792, 0.25, 0.8245], ["Ta", "4c", 0.2306, 0.25, 0.4211], ["S", "4c", 0.3065, 0.25, 0.5941], ["S", "4c", 0.4878, 0.25, 0.0863], ["S", "8d", 0.1826, 0.0099, 0.8375]], "relaxed_in": "r²SCAN+rVV10", "starting_structure": "a calculated one from the Materials Project", "slab": {"atoms": 84, "thickness_A": 28.0, "surface_cell": {"a": 7.02, "b": 12.46, "gamma": 90.0}}}, "values": {"surface_energy_J_per_m2": 0.44, "ionisation_energy_eV": 5.59, "electron_affinity_eV": 2.81, "ionisation_energy_hse06_eV": 5.94, "electron_affinity_hse06_eV": 2.56, "gap_at_face_eV": 2.36, "filled_surface_states_above_valence_top_eV": 0.41, "tensile_surface_stress_averaged_over_directions_N_per_m": 0.2, "outer_atoms_move_out_from_slab_middle_A": {"Rb": 0.07}}, "ground_state": {"method": "r²SCAN+rVV10", "program": "dft", "energy_above_hull_meV_per_atom": 0, "magnetic_order": "none"}, "notes_on_the_results": {"notes": ["Another cut of this face gives 0.52 J/m²."]}, "run_times": {"this_property": ["The learned potential PET-OMat, first guess at the structure, which DFT may not use (28 atoms): 17 s on 4 vCPUs (AMD EPYC).", "The learned potential PET-OMat, screening and relaxations of candidate slabs, 4 runs (at most 128 atoms): from 95 s (1 face) to 16 min (13 faces) on 16 vCPUs (AMD EPYC), summing to 26 min.", "r²SCAN+rVV10 relaxation in a fixed cell, 8 runs (6 k-points, cell with vacuum): from 26 s (28 atoms, 5 steps) to 2.1 min (56 atoms, 10 steps) on 16 vCPUs, summing to 9.6 min.", "r²SCAN+rVV10 single point, 12 runs: from 13 s (28 atoms, 24 k-points) to 61 s (84 atoms, 6 k-points, cell with vacuum) on 16 vCPUs (Intel Xeon), summing to 5.5 min.", "r²SCAN+rVV10 single point, 3 runs (28 atoms): from 31 s (18 k-points) to 36 s (4 k-points, cell with vacuum) on 4 vCPUs (Intel Xeon), summing to 1.7 min.", "r²SCAN+rVV10 single point with band energies, 4 runs (bands at 14 k-points, cell with vacuum): from 85 s (56 atoms, 9 k-points) to 3.3 min (84 atoms, 6 k-points) on 16 vCPUs (Intel Xeon), summing to 7.9 min.", "r²SCAN+rVV10 single point with band energies, 2 runs (28 atoms, bands at 1 k-point): 31 s (12 k-points) and 38 s (18 k-points) on 4 vCPUs (Intel Xeon).", "HSE06 single point with band energies (28 atoms, 12 k-points, bands at 3 k-points): 56 s on 32 vCPUs (Intel Xeon).", "HSE06 single point, 4 runs (cell with vacuum): from 47 s (28 atoms, 4 k-points) to 66 s (56 atoms, 2 k-points) on 16 vCPUs (Intel Xeon), summing to 4.0 min.", "Together these used 15 vCPU-hours.", "These runs were for 4 cuts of its faces together."]}}